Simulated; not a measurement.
{"formula": "Cu2In2SeS3", "space_group": "C2", "property": "point defect", "of": {"defect": "Cr on Cu's site"}, "method": {"name": "r²SCAN supercell at one k-point, searched from several starting structures in PBEsol, corrected for its size, and set against HSE06's band edges", "program": "VASP 6.6.1, with our DFT code for the band edges and the permittivity, and pydefect 0.10.1 for the correction", "known_error": "Twenty-nine levels of Ti to Cu, nearly all in tetrahedral semiconductors, were 0.2 eV from measured ones on average, but both in gaps of over 3.5 eV were 0.8 too high; formation energies were 0.5 eV off for Schottky and Frenkel pairs, nearly all in halides, and a like calculation of neutral oxygen vacancies was 0.8 eV off."}, "notes": ["Charges from +3 to −1 were calculated, in a supercell of 48 atoms whose images lie 10.5 Å apart. There, at one mean-value k-point, away from Γ, VASP relaxed 26 defect structures with PBEsol, and then, with r²SCAN, the best at each charge that the defect held. A relaxation stops, often at its first step in the second functional, once it is predicted to gain under 4 meV more in the first or 8 meV in the second, and that gain is counted. One that runs out of steps may have up to 50 meV left. The size correction (after Kumagai and Oba) uses a static permittivity of 11.1 to 11.9 by axis, from our DFT code's perturbation theory with r²SCAN. That functional gives this crystal a direct gap of only 0.29 eV, so the permittivity is a rough one, from a coarse k-mesh that avoids the points of high symmetry.", "Where Cr has a partly filled d or f shell, its levels are less sure, since r²SCAN misplaces such a shell.", "The remaining notes are on the crystal's structure and ground state.", "r²SCAN puts Cu's and Ag's filled d levels too high, so such a compound's gap is typically 0.6 to 1.1 eV too narrow, and can close."], "caution": "Some of these results are doubtful; see the notes after them.", "structure": {"cell": {"a": 12.565, "b": 5.593, "c": 5.586, "beta": 116.28}, "sites": [["Cu", "4c", 0.1324, 0, 0.3984], ["In", "4c", 0.1263, 0.4805, 0.8717], ["Se", "2a", 0, 0.7727, 0], ["S", "2b", 0, 0.2086, 0.5], ["S", "4c", 0.25, 0.7368, 0.7243]], "relaxed_in": "r²SCAN", "starting_structure": "a calculated one from the Open Quantum Materials Database"}, "values": {"host_band_gap_eV": 1.09, "stable_charges": [1, 0], "transition_levels": [{"charges": "+1/0", "above_valence_band_eV": 0.92, "below_conduction_band_eV": 0.16}], "formation_energy_with_fermi_level_at_valence_band_top_eV": {"+2": 0.89, "+1": 0.57, "0": 1.49}, "formation_energy_with_fermi_level_in_mid_gap_eV": 1.11, "growth_for_these_energies": {"favours_the_defect": "most", "chemical_potentials_from_elements_at_0_K_eV": {"Cr": -1.22, "Cu": 0.0}, "in_equilibrium_with": ["elemental Cu", "solid CuInS₂ from the Materials Project", "solid InSe from the Materials Project", "solid CuInCr₄S₈ (structure by analogy)"]}, "unpaired_electrons": {"+1": 4, "0": 5}, "capture_of_a_carrier": {"charge_before": 0, "captures": "hole", "zero_phonon_line_eV": 0.92, "relaxation_energy_eV": 0.11, "mean_phonon_energy_meV": null, "huang_rhys_factor": null, "classical_barrier_to_nonradiative_capture_eV": null, "emission_peak_if_radiative_eV": 0.81, "emission_width_at_300_K_eV": 0.18}}, "ground_state": {"method": "r²SCAN", "program": "our DFT code", "energy_above_hull_meV_per_atom": 3, "magnetic_order": "none"}, "notes_on_the_results": {"notes": ["Aligned by the mean electrostatic potential, HSE06's valence-band top lies 0.66 eV below r²SCAN's, and its conduction-band bottom 0.12 eV above r²SCAN's, whose gap is 0.30 eV with the supercell's settings. Unless it is said below, a deep level stays put while those edges move, so its depth changes by that edge's shift.", "At a charge of +1, with four unpaired electrons and 90% of the atoms' spin on one Cr, it has 3 S at 2.37 to 2.42 Å and 1 Se at 2.55 Å, where Cu had 3 S at 2.30 Å and 1 Se at 2.46 Å. At a charge of 0, with five unpaired electrons and 90% of the atoms' spin on one Cr, it has 3 S at 2.40 to 2.43 Å and 1 Se at 2.57 Å, where Cu had 3 S at 2.30 Å and 1 Se at 2.46 Å.", "These energies put the crystal 3 meV per atom above its competing phases of other formulas, which is within the functional's error, so it is taken as level with them, which narrows the chemical potentials' range or fixes them.", "At a charge of 0 the defect can capture a hole from the valence-band top, which frees 0.92 eV. The atoms then move, by 1.7 amu^½ Å in mass-weighted distance, and give 0.11 eV to phonons, so the emission peaks at 0.81 eV. Of that relaxation, 0.05 eV is the correction for the cell's size, mostly for the ions' polarisation beyond it. The motion and its forces are only those within the cell. They relax too little within the cell for the phonons' energy to be told from noise, but by a classical estimate the band is 0.18 eV wide at half its height at 300 K. As it came, that energy is 27 meV, for a Huang–Rhys factor of 4.1, which is only for information. The two states' parabolas cross 1.5 eV up, which is the classical barrier to capture without light. Any error in HSE06's gap passes into these energies. This isn't the light of a transition within Cr's own d or f shells, which wasn't calculated. With so little relaxation the barrier can't be told from noise either. In our tests in GaN, this method's emission peaks were 0.15 to 0.9 eV too low.", "These numbers aren't settled, and are only for information. With the Fermi level at the valence-band top, the formation energy came out at 2.22 eV at a charge of +3.", "With the Fermi level at the valence-band top, the formation energy is 5.70 eV at a charge of −1. By these runs that charge is never stable, and in a larger cell the defect may not keep it.", "At a charge of +2, where it isn't stable, the last carriers may be the band's own, which only so small a cell holds near the defect. Only the nearest neighbours are listed, so longer bonds may be left out."]}, "run_times": {"this_property": ["Our DFT code, r²SCAN single point (8 atoms, 48 k-points): 8 s on 4 vCPUs (AMD EPYC).", "Our DFT code, HSE06 single point (8 atoms, 100 k-points): 77 s on 16 vCPUs (AMD EPYC).", "Our DFT code, r²SCAN single point with band energies (8 atoms, 135 k-points, bands at 4 k-points): 17 s on 4 vCPUs (AMD EPYC).", "Our DFT code, r²SCAN DFPT permittivity and Born charges with their ground state (8 atoms, 48 k-points): 1.9 min on 16 vCPUs (AMD EPYC).", "Our DFT code, r²SCAN DFPT Γ-point phonons with their ground state (8 atoms, 48 k-points): 12 min on 16 vCPUs (AMD EPYC).", "pydefect, finite-size charge corrections, 28 runs: 1 to 2 s each on 4 vCPUs, summing to 53 s.", "Its runs, timed or not, include those on the perfect crystal, and any on an element, but not those behind its hull of competing phases."]}}